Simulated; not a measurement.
{"formula": "Cs3K2ScF9", "space_group": "P-3m1", "property": "band gap", "method": {"name": "HSE06, without phonons or spin–orbit coupling", "program": "The DFT code, with its own PAW data", "known_error": "We have no test on such magnets, and in our tests on 44 magnetic insulators of 3d metals HSE06 missed the measured gap by 0.7 eV on average."}, "notes": ["The remaining notes are on the crystal's structure and ground state.", "r²SCAN can give a metal moments that are too large, or that the real one lacks, and can choose the wrong order."], "caution": "The crystal's structure or ground state is in some doubt; see the notes after the results.", "structure": {"cell": {"a": 6.527, "c": 8.407}, "sites": [["Cs", "1a", 0, 0, 0], ["Cs", "2d", "1/3", "2/3", 0.3283], ["K", "2d", "1/3", "2/3", 0.7974], ["Sc", "1b", 0, 0, 0.5], ["F", "3e", 0.5, 0, 0], ["F", "6i", 0.1457, 0.8543, 0.6384]], "relaxed_in": "r²SCAN", "starting_structure": "a calculated one from the Alexandria database"}, "values": {"band_gap_eV": 0.24, "gap_type": null, "least_direct_gap_eV": null, "sizes_of_the_largest_moments_within_atomic_spheres_μB": {"F": 0.34}}, "ground_state": {"method": "r²SCAN", "program": "dft", "energy_above_hull_meV_per_atom": 61, "band_gap_eV": 0.0, "magnetic_order": "ferromagnetic", "kind_of_order_is_decided_in_this_method": false}, "notes_on_the_results": {"notes": ["By itself the majority spin has a gap of 8.85 eV, and the minority spin one of 0.24.", "The band edges were sought over the whole zone, but the least direct gap wasn't.", "HSE06's state is the lowest that the DFT code found in a search among other orbitals, spin states and valences, in the ground state's cell and magnetic order.", "It lies 1.5 meV per atom below the state that HSE06 reaches without a search, which has no gap.", "So the result hangs on a very small difference in energy.", "Its orbitals appear to be complex ones, which carry currents even without spin–orbit coupling, since the DFT code gave up the symmetry between k and −k for them.", "Exact exchange can favour those in a structure that is held symmetric, whereas a distortion might favour real orbitals, with another gap.", "The search can miss a lower state, and doesn't try orders of the charges or orbitals that need a larger cell.", "The gap is from a k-mesh of 64 points, and changes by under 1% on one of 216.", "The remaining notes are on the crystal's structure and ground state.", "The magnetic order is undecided, since the lowest states are too close to rank with confidence.", "The ground state's Fermi level lies less than 0.1 eV below a gap of about 7.4 eV, with 1 hole between them for every 15 atoms. The crystal's carriers and moments are those of holes in its anions' p bands. A functional without exact exchange spreads such holes too far, and so can a hybrid on the same symmetric structure. A real crystal would probably trap them, on single anions or in bonds between two, and not be a magnetic metal."]}, "run_times": {"this_property": ["HSE06 single point (15 atoms, 4×4×4 k-mesh, spin-polarised): 83 s on 16 vCPUs (Intel Xeon).", "HSE06 search for a lower state of the electrons (15 atoms, 4×4×4 k-mesh, spin-polarised): 17 min on 16 vCPUs (Intel Xeon).", "HSE06 single point with a search for the band edges (15 atoms, 4×4×4 k-mesh, spin-polarised): 4.9 min on 16 vCPUs (Intel Xeon).", "HSE06 single point with a search for the band edges, on a denser k-mesh (15 atoms, 6×6×6 k-mesh, spin-polarised): 6.6 min on 16 vCPUs (Intel Xeon).", "Together these used 8.0 vCPU-hours."]}}